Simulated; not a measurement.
{"formula": "Y2Ni3Zn", "space_group": "P6_3/mmc", "property": "optical response and colour of a metal", "method": {"name": "r²SCAN", "program": "dft", "known_error": "In our tests on 21 metals, its reflectance near 633 nm missed the measured one by 4 percentage points in the median, but by 19 to 28 in copper, TiN and AuAl₂, and in an earlier test by 38 in VN."}, "notes": ["The spectrum is that of independent particles, without local fields or spin–orbit coupling. The free electrons' damping isn't calculated, but taken as 0.1 eV. The transitions between bands are smeared by 0.1 eV, and their lifetimes, which would smooth peaks and dips, are left out.", "A reflectance is a flat surface's at normal incidence, and the colour is that of its mirror reflection in daylight. They and ε are means over polarisations. The film is free-standing and has that mean ε, and the sunlight is AM1.5G. The sphere is far smaller than the wavelength, and a value for a range is a mean over photon energy.", "The lowest plasmon is taken as the first energy at which ε₁ rises through zero with an ε₂ under 2, or under 5 if that zero is sharp. The strongest peak of energy loss can lie far higher. Over 8 eV ε₁ often grazes zero, so the plasmon can be many eV wide, and another zero could have counted. Its energy hasn't been tested against measurement."], "structure": {"cell": {"a": 5.213, "c": 8.103}, "sites": [["Y", "4f", "1/3", "2/3", 0.0598], ["Ni", "6h", 0.8329, 0.6658, 0.25], ["Zn", "2a", 0, 0, 0]], "relaxed_in": "r²SCAN", "starting_structure": "a calculated one from the Alexandria database"}, "values": {"unscreened_plasma_energy_of_free_electrons_eV": 3.57, "least_unscreened_plasma_energy_over_polarisations_eV": 2.96, "polarisation_of_plasmon_and_onset": "along c", "lowest_plasmon_eV": 13.86, "interband_onset_eV": null, "reflectance_percent": {"450 nm": 57, "550 nm": 64, "633 nm": 65, "650 nm": 65}, "permittivity_at_633_nm": {"ε1": -7.6, "ε2": 30}, "interband_ε2": {"0.5 eV": 54, "0.75 eV": 55, "1 eV": 44, "1.25 eV": 30, "1.5 eV": 29, "2 eV": 28, "3 eV": 12, "5 eV": 5.2}, "plasmonic_quality_−ε1/ε2_at_633_nm": 0.25, "colour_CIELAB": {"L*": 84, "a*": 0, "b*": 6, "C*": 6}, "sunlight_absorbed_by_an_opaque_piece_percent": 37, "daylight_through_a_10_nm_film_percent": 20, "width_of_hyperbolic_range_eV": 0.0, "absorption_of_a_small_sphere_in_water_um2_per_um3": {"400 to 700 nm": 16, "700 to 1350 nm": 4.5}, "mean_interband_ε2_from_800_to_2500_nm": 42}, "ground_state": {"method": "r²SCAN", "program": "dft", "energy_above_hull_meV_per_atom": 44, "magnetic_order": "none"}, "notes_on_the_results": {"notes": ["The free electrons' plasma energy is 3.57 eV (3.0 across c and 4.6 along c). The plasmon is given for light polarised along c, where the crystal conducts best. That polarisation's ε₁ first rises through zero at 1.34 eV, but with an ε₂ of 22 that is too damped to count as a plasmon. The lowest zero that is sharp, or has little loss, is the plasmon at 13.86 eV.", "Up to 8 eV, the mean ε₂ of the transitions between bands has a local peak of 4.8 at 7.4 eV. For light polarised along c, the ε₂ of the transitions between bands is already over 1 at 0.3 eV, the lowest energy that is looked at, so no onset is given. A clear window, in which it stays under 1 just above the plasmon, is looked for only where the plasmon lies under 5 eV.", "At 633 nm, depending on the polarisation, it reflects 67% across c and 63% along c, a contrast of 4 points.", "The absorption of a small sphere of it in water has no strong, clear peak between 0.5 and 5 eV, but rises to 98 μm² per μm³ by 5 eV. The sphere's plasmon needs ε₁ near −3.5 and a small ε₂.", "From 6.76 eV to 7.47 eV, ε₁ is negative for one polarisation and positive for another, and that is the widest of several such stretches. But to count as hyperbolic it has to be larger in size than ε₂ in both, and no such range is 0.05 eV wide. Within that stretch it comes nearest at 7.28 eV, where ε is 0.41 + 4.3i across c and −0.89 + 4.9i along c."]}, "run_times": {"this_property": ["r²SCAN single point with independent-particle optics (12 atoms, 486 k-points, 198 bands, k·p interpolation between the k-points): 3.8 min on 4 vCPUs (AMD EPYC)."]}}